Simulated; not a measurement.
{"formula": "Ba3LaInO6", "space_group": "R-3c", "property": "surface energy and band edges", "of": {"face": "(1 1 -2 0)", "termination": "2 Ba, with 2 O at 0.17 Å beneath it as cut"}, "method": {"name": "r²SCAN on a slab, with HSE06 for the band edges that are marked so", "program": "dft", "known_error": "In our tests on ten faces, ionisation energies were on average 0.4 eV off in HSE06 and 0.8 in r²SCAN, and up to 1.1 and 1.7 too low (MgO), and seven faces' affinities 0.3 and 0.4 eV off on average, and up to 0.9 and 1.2; the surface energy is untested."}, "notes": ["The band edges are the crystal's own, and leave out the face's states in the gap.", "The cut breaks 21.5 Ba–O (2.69 to 2.97 Å) bonds per nm², for the two new faces together.", "The slab is bare and stoichiometric. A learned potential (PET-OMat) chose its cut and starting positions, from which r²SCAN relaxed it, with its middle held. A reconstruction may have been missed.", "The remaining notes are on the crystal's structure and ground state.", "The gap in r²SCAN is typically 20 to 30% too narrow, by our tests."], "caution": "Some of these results are doubtful; see the notes after them.", "values": {"surface_energy_J_per_m2": 0.73, "ionisation_energy_eV": 3.77, "electron_affinity_eV": 0.14, "ionisation_energy_hse06_eV": 4.44, "electron_affinity_hse06_eV": -0.12, "gap_at_face_eV": 3.07, "empty_surface_states_below_conduction_bottom_eV": 0.56, "tensile_surface_stress_averaged_over_directions_N_per_m": 0.4, "outer_atoms_move_out_from_slab_middle_A": {"Ba": -0.24}}, "structure": {"cell": {"a": 10.523, "c": 12.231}, "sites": [["Ba", "18e", 0.3638, 0, 0.25], ["La", "6a", 0, 0, 0.25], ["In", "6b", 0, 0, 0], ["O", "36f", 0.0207, 0.1761, 0.3883]], "relaxed_in": "r²SCAN", "starting_structure": "a guess, made by putting other elements into another crystal's structure, and relaxing or resizing it with learned potentials", "slab": {"atoms": 66, "thickness_A": 15.8, "surface_cell": {"a": 7.32, "b": 10.17, "gamma": 92.8}}}, "ground_state": {"method": "r²SCAN", "program": "dft", "energy_above_hull_meV_per_atom": 0, "magnetic_order": "none"}, "notes_on_the_results": {"notes": ["The lowest of the face's empty states lies only 0.70 eV under the vacuum level, and so may reach well outside the face."]}, "run_times": {"this_property": ["The learned potential PET-OMat, first guess at the structure, which DFT may not use (22 atoms): 9 s on 4 vCPUs (AMD EPYC).", "The learned potential PET-OMat, screening and relaxations of candidate slabs, 4 runs (at most 128 atoms): from 51 s (1 face) to 4.9 min (12 faces) on 16 vCPUs, summing to 8.8 min.", "r²SCAN relaxation in a fixed cell, 6 runs (cell with vacuum): from 20 s (44 atoms, 6 k-points, 4 steps) to 2.8 min (132 atoms, 4 k-points, 7 steps) on 16 vCPUs, summing to 8.9 min.", "r²SCAN single point, 19 runs: from 18 s (44 atoms, 16 k-points) to 14 min (110 atoms, 36 k-points, cell with vacuum) on 16 vCPUs, summing to 57 min.", "r²SCAN single point, 5 runs: from 15 s (22 atoms, 24 k-points) to 40 s (44 atoms, 4 k-points, cell with vacuum) on 4 vCPUs (Intel Xeon), summing to 2.0 min.", "r²SCAN single point with band energies, 3 runs (cell with vacuum): from 56 s (66 atoms, 6 k-points, bands at 17 k-points) to 5.3 min (132 atoms, 4 k-points, bands at 12 k-points) on 16 vCPUs (Intel Xeon), summing to 10 min.", "r²SCAN single point with band energies (22 atoms, 3×3×3 k-mesh, bands at 1 k-point): 15 s on 4 vCPUs (Intel Xeon).", "HSE06 single point with band energies (22 atoms, 3×3×3 k-mesh, bands at 1 k-point): 40 s on 16 vCPUs (Intel Xeon).", "HSE06 single point, 3 runs (cell with vacuum): from 72 s (44 atoms, 4 k-points) to 5.3 min (88 atoms, 4 k-points) on 16 vCPUs (Intel Xeon), summing to 9.8 min.", "Together these used 26 vCPU-hours.", "These runs were for 7 cuts of its faces together."]}}